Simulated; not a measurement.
{"formula": "SrCaGe2N4", "space_group": "I-4", "property": "band gap under pressure", "method": {"name": "r²SCAN, from cells of slightly less and more volume with the shape and atoms relaxed, at 0 K", "program": "dft", "known_error": "In our tests of r²SCAN on nine mostly stiff crystals without moments, the gap's dE/d ln V was on average 1.0 eV from the measured one and its dE/dP 7 meV per GPa, though a soft crystal's error per GPa can be many times that."}, "notes": ["The remaining notes are on the crystal's structure and ground state.", "The gap in r²SCAN is typically 20 to 30% too narrow, by our tests."], "structure": {"cell": {"a": 5.532, "c": 7.189}, "sites": [["Sr", "2a", 0, 0, 0], ["Ca", "2c", 0, 0.5, 0.25], ["Ge", "2b", 0, 0, 0.5], ["Ge", "2d", 0, 0.5, 0.75], ["N", "8g", 0.1602, 0.2419, 0.6326]], "relaxed_in": "r²SCAN", "starting_structure": "a calculated one from the Open Quantum Materials Database"}, "values": {"gap_slope_with_pressure_meV_per_GPa": 37.0, "gap_slope_with_log_volume_eV": -4.14, "least_direct_gap_slope_with_log_volume_eV": -4.14, "hydrostatic_bulk_modulus_GPa": 112}, "ground_state": {"method": "r²SCAN", "program": "dft", "energy_above_hull_meV_per_atom": 27, "band_gap_eV": 3.2, "magnetic_order": "none"}, "notes_on_the_results": {"notes": ["With 2% less and more volume (steps of 0.02 in ln V), and the shape and atoms relaxed, the pressure changes by +2.33 and −2.15 GPa, which is a bulk modulus of 112 GPa. Each 1% of volume changes a by 0.11% and c by 0.77%.", "The r²SCAN gap changes by +82 meV when squeezed and by −84 meV when stretched, so dE/d ln V is −4.14 eV and dE/dP is 37.0 meV per GPa.", "The gap stays direct, so the least direct gap has nearly the same slope."]}, "run_times": {"this_property": ["r²SCAN relaxation in a fixed cell, 5 runs (8 atoms, 7×7×7 k-mesh): from 7 s (1 step) to 10 s (3 steps) on 16 vCPUs (AMD EPYC), summing to 41 s.", "r²SCAN single point with band energies, 3 runs (8 atoms, bands at 44 k-points): from 10 s to 11 s (both of those: 96 k-points) on 4 vCPUs (AMD EPYC), summing to 31 s.", "Together these used 13 vCPU-minutes."]}}